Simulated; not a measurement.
{"formula": "Y3RhPt2", "space_group": "Cmmm", "property": "relaxed structure and formation energy", "method": {"name": "r²SCAN", "program": "our DFT code", "known_error": "On alloys and other crystals with few anions or none in our tests, it missed measured formation enthalpies by 0.05 eV per atom and volumes by 1.5% on average. Its competing phases and elements may have used any of our builds. Put on one zero, their energies agreed within 0.13 meV per atom in nine of ten, but about one magnetic run in fifty ended in another state."}, "notes": ["A learned potential took the relaxation's first steps, and DFT finished it. No distortion of lower symmetry was looked for, except any that an order of spins or orbitals brings, so the crystal may be unstable against one.", "The values with spin–orbit coupling rest on a further run, with no atom moved. All the others leave it out. In our tests on six compounds, our DFT code and VASP differed by 0.01 eV per atom on average in the coupling's effect on the formation energy.", "The hull is built from a list of measured and predicted phases of these elements, in the same method. Most of those were relaxed by a learned potential and then loosely by DFT, which in a few left the potential's cell as it was.", "In our tests the cohesive energies of 22 transition metals missed by 0.4 eV per atom on average, and a compound carries its elements' errors in proportion.", "The states at the Fermi level are averaged over about 0.1 eV.", "A label such as Y1 counts that element's sites, in the structure's order.", "The formation energy is relative to hcp Y (ferromagnetic in r²SCAN, unlike the real metal; the moments lower that metal by about 40 meV per Y atom), fcc Rh and fcc Pt.", "Our list of phases has no other structure of this formula, so none was compared."], "structure": {"cell": {"a": 4.892, "b": 14.68, "c": 6.928}, "sites": [["Y", "4k", 0, 0, 0.2482], ["Y", "8n", 0, 0.3324, 0.2475], ["Rh", "4i", 0, 0.1691, 0], ["Pt", "2b", 0.5, 0, 0], ["Pt", "2c", 0.5, 0, 0.5], ["Pt", "4j", 0, 0.1654, 0.5]], "relaxed_in": "r²SCAN", "before_relaxation": {"source": "a calculated one from the Alexandria database", "space_group": "Cmmm", "cell": {"a": 4.933, "b": 14.802, "c": 6.927}, "sites": [["Y", "4k", 0, 0, 0.248], ["Y", "8n", 0, 0.3321, 0.2475], ["Rh", "4i", 0, 0.1686, 0], ["Pt", "2b", 0.5, 0, 0], ["Pt", "2c", 0.5, 0, 0.5], ["Pt", "4j", 0, 0.1653, 0.5]]}}, "values": {"formation_energy_eV_per_atom": -1.141, "energy_above_hull_meV_per_atom": 51, "cohesive_energy_eV_per_atom": 6.0, "band_gap_eV": 0.0, "states_at_fermi_level_per_eV_per_atom": 0.47, "unenhanced_sommerfeld_coefficient_mJ_per_K2_per_mol_of_atoms": 1.11, "density_g_per_cm3": 10.14, "volume_Å3_per_atom": 20.73, "magnetic_order": "none", "formation_energy_with_spin_orbit_eV_per_atom": -1.116, "band_gap_with_spin_orbit_eV": 0.0, "states_at_fermi_level_with_spin_orbit_per_eV_per_atom": 0.5, "dimensions_of_bonding": 3, "is_polar": false, "nearest_neighbours_Å": {"Y–Rh": 2.95, "Y–Pt": 2.99}, "neighbours": {"Y1": "6 Pt (4 at 2.99 and 2 at 3.00 Å), 2 Rh at 3.02 Å and 6 Y (1 at 3.44, 4 at 3.47 and 1 at 3.49 Å)", "Y2": "3 Rh (1 at 2.95 and 2 at 2.99 Å), 5 Pt (1 at 3.00, 3 at 3.01 and 1 at 3.02 Å) and 6 Y at 3.43 to 3.50 Å", "Rh": "8 Y (2 at 2.95, 4 at 2.99 and 2 at 3.02 Å), 2 Rh at 3.41 Å and 4 Pt (2 at 3.46 and 2 at 3.48 Å)", "Pt1": "8 Y (4 at 2.99 and 4 at 3.00 Å), 2 Pt at 3.46 Å and 4 Rh at 3.48 Å", "Pt2": "8 Y (4 at 3.00 and 4 at 3.02 Å) and 6 Pt (4 at 3.45 and 2 at 3.46 Å)", "Pt3": "8 Y (2 at 2.99 and 6 at 3.01 Å), 4 Pt (2 at 3.45 and 2 at 3.49 Å) and 2 Rh at 3.46 Å"}, "lowest_mixture_of_other_formulas": [{"formula": "YPt", "space_group": "Pnma", "share_of_atoms": 0.667, "formation_energy_eV_per_atom": -1.351, "structure_is_from": "the Materials Project"}, {"formula": "YRh", "space_group": "Pm-3m", "share_of_atoms": 0.333, "formation_energy_eV_per_atom": -0.874, "structure_is_from": "the Materials Project"}], "energy_above_that_mixture_meV_per_atom": 51}, "notes_on_the_results": {"notes": ["No lower state came from starting with parallel or opposed spins."]}, "run_times": {"relaxation_and_ground_state": ["The learned potential PET-MAD, first guess at the structure, which DFT may not use (12 atoms): 14 s on 4 vCPUs (AMD EPYC).", "Our DFT code, r²SCAN single point, 8 runs (12 atoms): from 12 s (160 k-points, light settings) to 33 s (144 k-points, spin-polarised, light settings) on 4 vCPUs (AMD EPYC), summing to 3.0 min.", "Our DFT code, r²SCAN single point, 5 runs: from 10 s (12 atoms, 360 k-points) to 27 s (24 atoms, 96 k-points, spin-polarised, light settings) on 16 vCPUs (AMD EPYC), summing to 1.7 min.", "Our DFT code, r²SCAN relaxation, 2 runs (12 atoms, 4 steps): 13 s (360 k-points) and 14 s (160 k-points) on 16 vCPUs (AMD EPYC).", "Our DFT code, r²SCAN single point with band energies (12 atoms, 200 k-points, bands at 190 k-points): 18 s on 16 vCPUs (AMD EPYC).", "Our DFT code, r²SCAN single point with density of states (12 atoms, 72 k-points, 576-point k-mesh for the density of states): 14 s on 16 vCPUs (AMD EPYC).", "Our DFT code, r²SCAN+SOC single point with density of states (12 atoms, 72 k-points, 576-point k-mesh for the density of states): 30 s on 16 vCPUs (AMD EPYC).", "Together these used 63 vCPU-minutes."]}}